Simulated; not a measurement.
{"step": "Al(Me-amd)(C2H5)2* → Al(C2H5)2* + Me-amd*", "abbreviations": {"Me-amd": "N,N'-dimethylacetamidinate, C4H9N2"}, "face": "Ni₂Al₃(10-11)", "about": "Part of a network of reactions for the thermal atomic layer deposition of Ni2Al3 on itself. The slab was cut from the crystal at rev-vdW-DF2's lattice (a = 4.023, c = 4.895 Å), and is 8.5 Å thick, with its lowest 56% of atoms held and Al outermost. In rev-vdW-DF2 it had the lowest surface energy of 27 endings of 9 low-index faces that aren't polar, each in its smallest cell, at chemical potentials midway between those of the film's equilibria with its two neighbouring solids. In rev-vdW-DF2's tests of this slab with Cl, CO and an adatom, a finer k-mesh than the energies' moved an energy of adsorption by up to 0.01 eV (0.9%), a wider cell (where the site was the same) by 0.01 eV (0.9%), and more held layers by 0.04 eV (2.9%), where the percentages are of those energies' mean size.", "method": "Plane-wave PAW DFT in our DFT code. rev-vdW-DF2 made the structures and vibrations, from starts that learned potentials proposed, and r²SCAN+rVV10, optB88-vdW and RPBE are single points on those structures. optB88-vdW is close kin to rev-vdW-DF2, so their agreement shows little, and RPBE has no dispersion, so it binds large fragments too weakly. A star marks what is adsorbed. Each fragment is alone in its cell on a clean face, where a film that grows is crowded and rough. Energies are electronic, with no zero-point energy unless they say so. The slab is Al96Ni48, with its lowest 80 atoms held, in a cell of 1.93 nm² by 27.5 Å, with a dipole correction. Its k-mesh is 2×2 shifted for structures and 3×3 for energies, which are extrapolated from a Gaussian smearing of 0.2 eV. Each energy had a search for lower electronic states. rev-vdW-DF2's also tested for a magnet, and the other methods have spin only where it found one. Wavenumbers are with the slab held still, so by the reduced mass the stretch of a bond to one of its atoms is too low, by up to about half where that atom is much the lighter. Reactants and products are each at their lowest found, and apart, from runs that aren't among those timed here. Free molecules and solids were relaxed in rev-vdW-DF2 too, in cells and meshes of their own, and each method has one cutoff for them and the slab. Atoms count as bonded within 1.22 times the sum of their covalent radii plus 0.1 Å, and hollows of different stacking aren't told apart.", "search": "The learned potential PET-MAD began 96 scans, and refined the lowest, which it also tried at 72 other places. Another learned potential climbed from 32 copies of the lowest tops. DFT tried 4 of the lowest paths, and a lower one may exist. Moves between sites and conformers are taken to be faster than the step. One calculator jumped between all these structures, which is the likely cause of any warning on its trajectory's energy. This is a second and harder search, whose top is given in place of the first one's.", "known_errors": ["Against 15 barriers of small molecules on Ru, Rh, Ir and NiAl, derived from measurements (three are those of functionals that match molecular beams, one of them RPBE), the mean absolute error was 0.41 eV (46% of the mean size) in rev-vdW-DF2, 0.50 (55%) in r²SCAN+rVV10, 0.35 (39%) in optB88-vdW and 0.16 (18%) in RPBE. On average rev-vdW-DF2 put the 7 from the gas 0.56 eV (77%) too low, the 5 splittings on the surface 0.29 eV (31%) too low and the 3 recombinations 0.28 eV (22%) too high. In rev-vdW-DF2, 29 differences between them of over 0.2 eV (0.87 on average) were 58% off, and 86% had the right sign. So rev-vdW-DF2 missed our pass mark (0.2 eV and 25%, with differences under 50% off and 85% right in sign). RPBE met it. Trends between faces are barely tested. No measured case had a halogen, a precursor or a large ligand, or was on Mo or a silicide.", "In all 26 whole reactions that were checked against tabulated enthalpies (of metal halides, carbonyls and RuO₄), all four methods put the way from the gaseous precursor to the film too far uphill, by a mean 1.6 to 1.9 eV a molecule (47% to 57% of the mean size). Their spread doesn't show this error, and how it's shared among the steps is unknown.", "A random 162 steps were searched again on PET-MAD alone, about three times as hard and from another seed. In rev-vdW-DF2 its top was over 0.1 eV lower (about 14% of a typical barrier) in 24, and that much higher in 11. Only 10 of the lower ones were converged saddles that lead to the products, and those were at most 0.5 eV lower.", "As a test of the program alone, VASP made r²SCAN+rVV10 single points on the same structures for 1099 steps of smaller fragments without spin. Its barriers differed from our DFT code's by a mean 0.004 eV (0.6% of their mean size), and by at most 0.03."], "outcome": "The top is a saddle that was converged on DFT's forces, with a negative curvature along its mode. DFT relaxations from its two sides gave the structures before and after it. Those could stop at 0.05 eV/Å, so either may be a shelf and no true minimum.", "top_above_the_reactants_eV": {"rev-vdW-DF2": 0.28, "r²SCAN+rVV10": 0.35, "optB88-vdW": 0.3, "RPBE": 0.02, "range": "0.33 eV, 139% of their mean size (0.07 eV without RPBE)"}, "top_above_the_free_molecule_eV": {"rev-vdW-DF2": -2.02, "r²SCAN+rVV10": -2.1, "optB88-vdW": -2.15, "RPBE": -0.38, "range": "1.77 eV, 106% of their mean size (0.13 eV without RPBE)", "signs": "agree"}, "reaction_energy_eV": {"rev-vdW-DF2": -0.2, "r²SCAN+rVV10": -0.3, "optB88-vdW": -0.06, "RPBE": -0.68, "range": "0.62 eV, 200% of their mean size (0.24 eV without RPBE)", "signs": "agree"}, "rates": {"about": "By transition-state theory, at kT/h over the highest in free energy of the top and the two sides, with no tunnelling, diffusion or count of equivalent paths. Where two fragments meet, a constant is per site, and is to be multiplied by both coverages. The adsorbate's atoms vibrate harmonically on a rigid slab, with imaginary modes and those under 50 cm⁻¹ raised to that, which understates the entropy of what is loosely bound.", "°C": [200, 300, 400], "forward": {"rev-vdW-DF2_zero_point_change_to_the_top_eV": -0.01, "rev-vdW-DF2_prefactor_over_the_top_at_300_°C_per_s": "2.1e+14", "log10_rate_constant_per_s": {"rev-vdW-DF2": [11.4, 11.9, 12.3], "r²SCAN+rVV10": [10.6, 11.3, 11.8], "optB88-vdW": [11.1, 11.8, 12.2], "RPBE": [13.0, 13.1, 13.1], "range": [2.4, 1.8, 1.3], "range_without_RPBE": [0.8, 0.6, 0.5]}}, "backward": {"rev-vdW-DF2_zero_point_change_to_the_top_eV": 0.0, "rev-vdW-DF2_prefactor_over_the_top_at_300_°C_per_s": "1.3e+12", "log10_rate_constant_per_s": {"rev-vdW-DF2": [7.1, 7.9, 8.6], "r²SCAN+rVV10": [5.1, 6.4, 7.2], "optB88-vdW": [8.3, 9.0, 9.4], "RPBE": [3.5, 4.8, 5.7], "range": [4.8, 4.2, 3.7], "range_without_RPBE": [3.2, 2.6, 2.2]}}, "from_the_gas": {"about": "Of an ideal gas that is trapped at every collision, and then either leaves or takes this step, on 15 sites a nm².", "collisions_per_site_and_s_at_10_Pa": [6200.0, 5600.0, 5200.0], "log10_chance_per_collision": {"rev-vdW-DF2": [0.0, 0.0, 0.0], "r²SCAN+rVV10": [0.0, 0.0, 0.0], "optB88-vdW": [0.0, 0.0, 0.0], "RPBE": [-5.5, -6.0, -6.4], "range": [5.5, 6.0, 6.4], "range_without_RPBE": [0.0, 0.0, 0.0]}}}, "in_rev-vdW-DF2": {"apart": {"Al(Me-amd)(C2H5)2*": "N to 1 Al (×2); C to 1 Al", "Al(C2H5)2*": "Al to 4 Al; C to 1 Al", "Me-amd*": "N to 1 Al (×2)"}, "along_the_path": {"before": {"eV_against_the_top_on_the_structures_mesh": -0.04, "parting_Al1–N20_Å": 2.26, "bonded": "Al to 1 Al; N to 1 Al (×2)"}, "top": {"eV_against_the_top_on_the_structures_mesh": 0.0, "parting_Al1–N20_Å": 2.84, "bonded": "Al to 1 Al; N to 1 Al (×2)"}, "after": {"eV_against_the_top_on_the_structures_mesh": -0.43, "parting_Al1–N20_Å": 4.33, "bonded": "Al to 4 Al; N to 1 Al (×2)"}}, "at_the_top": {"bonds_to_the_slab_Å": {"Al1–Al(s)": [2.56], "N20–Al(s)": [1.99], "N26–Al(s)": [1.97]}, "own_bonds_Å": {"Al1–C2": 2.0, "C2–C5": 1.54, "Al1–C9": 2.0, "C9–C12": 1.53, "C16–N20": 1.47, "N20–C21": 1.36, "C21–C22": 1.51, "C21–N26": 1.33, "N26–C27": 1.47}, "bader_charge_e": "not given, as its basins were doubtful", "work_function_eV": {"clean": 3.88, "with_it": 3.42}, "largest_move_of_a_slab_atom_Å": 0.36, "wavenumbers_cm-1": "46i 41 55 68 73 78 84 94 103 113 120 123 138 175 193 201 219 228 233 241 257 287 295 312 376 455 513 521 543 560 571 617 623 816 880 887 919 926 957 963 995 1003 1021 1079 1090 1101 1125 1136 1154 1157 1204 1208 1342 1351 1353 1361 1370 1386 1391 1408 1413 1429 1431 1433 1434 1439 1443 1448 1449 1466 1497 2881 2886 2893 2894 2900 2907 2915 2925 2944 2946 2946 2950 2954 2973 2977 2998 3004 3028 3069", "structure_Å": "Al1 0.00 0.00 2.63; C2 -0.39 1.79 3.45; H3 0.22 1.90 4.37; H4 -0.11 2.63 2.79; C5 -1.88 1.90 3.82; H6 -2.12 2.85 4.33; H7 -2.52 1.85 2.92; H8 -2.21 1.09 4.49; C9 -0.12 -1.47 3.99; H10 -1.11 -1.31 4.46; H11 0.60 -1.28 4.80; C12 -0.01 -2.91 3.49; H13 0.96 -3.12 3.02; H14 -0.14 -3.66 4.29; H15 -0.78 -3.12 2.72; C16 3.16 -0.89 2.97; H17 2.75 -1.78 2.47; H18 2.76 -0.86 3.99; H19 4.26 -1.02 3.01; N20 2.78 0.30 2.18; C21 2.94 1.51 2.77; C22 3.49 1.57 4.17; H23 3.93 2.55 4.38; H24 2.70 1.39 4.92; H25 4.26 0.81 4.32; N26 2.63 2.63 2.12; C27 2.61 3.87 2.90; H28 3.61 4.31 3.02; H29 1.99 4.61 2.36; H30 2.15 3.73 3.89; Al(s) 0.01 -0.48 0.12; Al(s) 2.89 0.02 0.21; Al(s) 2.29 2.83 0.19"}}, "notes": ["Whatever has over nine atoms other than H is in a wider cell than the rest. Each energy is taken against its own cell's clean slab.", "No barrier was sought between the gas and its adsorbed state."], "run_times": ["a search for a fragment's poses with the learned potential PET-MAD (174 atoms): 10,183 s on 16 vCPUs (AMD EPYC 9755).", "a search for a step's saddles with the learned potential PET-MAD (174 atoms): 5,250 s on 16 vCPUs (Intel Xeon 6975P-C).", "rev-vdW-DF2 search for a saddle and its ends in our DFT code, with the learned potential PET-MAD choosing the steps, 2 runs (174 atoms): 1,727 to 4,549 s each on 16 vCPUs (Intel Xeon 6975P-C).", "rev-vdW-DF2 relaxation of a slab in our DFT code (144 atoms): 128 s on 16 vCPUs (Intel Xeon).", "rev-vdW-DF2 single point on a slab in our DFT code, with a search for lower electronic states, 2 runs (144 atoms): 99 to 707 s each on 16 vCPUs (AMD EPYC, Intel Xeon).", "r²SCAN+rVV10 single point on a slab in our DFT code, with a search for lower electronic states, 2 runs (144 to 174 atoms): 380 to 740 s each on 16 vCPUs (AMD EPYC 9755, Intel Xeon).", "optB88-vdW single point on a slab in our DFT code, with a search for lower electronic states, 2 runs (144 to 174 atoms): 102 to 270 s each on 16 vCPUs (AMD EPYC, AMD EPYC 9755).", "RPBE single point on a slab in our DFT code, with a search for lower electronic states, 2 runs (144 to 174 atoms): 76 to 179 s each on 16 vCPUs (AMD EPYC, AMD EPYC 9755).", "searches for saddles and their ends with a learned potential, and not DFT (174 atoms): 26 s on one shared H100.", "a run of our DFT code that needed more memory (174 atoms): 576 s on 16 vCPUs (AMD EPYC 9755).", "rev-vdW-DF2 single point on a slab in our DFT code, with a search for lower electronic states (174 atoms): 451 s on 32 vCPUs (AMD EPYC 9755).", "rev-vdW-DF2 force constants of an adsorbate by finite differences in our DFT code, 5 runs (174 atoms): 2,050 to 3,214 s each on 16 vCPUs (AMD EPYC 9755, Intel Xeon 6975P-C)."]}